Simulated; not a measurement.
{"material": "amorphous Mg₀.₇Al₀.₃O₁.₁₅ on GaSb", "family": "amorphous insulators on silicon, germanium and other cubic channels", "design": {"channel": "GaSb", "host": "Mg", "guest": "Al", "share": 0.3, "nitrogen": 0}, "what": "one cell of amorphous Mg₀.₇Al₀.₃O₁.₁₅", "formula": "Al18Mg42O69", "method": "Quenched from the melt with the learned potential PET-MAD, which also gave the vibrations, and relaxed with its cell in r²SCAN (our DFT code). The gap with vibrations is from one snapshot, so its difference from the gap at rest is noisy. A gap is at Γ. It passes over one filled level for every 20 anions, and up to as many empty ones that are spread over fewer than ten atoms. The optical permittivity is from r²SCAN in VASP.", "check_against_measurements": {"summary": "This method failed its check, against internal photoemission from one group on 12 channels and photoemission from seven groups on silicon. Between channels, a change in the insulator's conduction edge over the channel's valence edge was 0.68 eV off (root mean square), where 0.5 was allowed and predicting no change gives 0.70. A change of insulator was 0.69 eV off for electrons, against 0.64, and 0.87 for holes, against 0.92. Without silica, both were about twice as far off as predicting no change. Against internal photoemission, the conduction edges of insulators other than silica lay 0.5 eV too low on silicon, on average, and 0.5 eV too high on germanium. Barriers for holes were 0.7 eV too high on average, and Al₂O₃'s and HfO₂'s on silicon 0.9 to 2.3 eV too high. Nine of the alloy channels weren't compared, SiGe among them. The channel's gap, which the barrier for electrons subtracts, is unchecked, as are the density, the permittivity and the bonds.", "properties": {}}, "caveats": ["By our own rule, a cell is partly crystallised if its cations' strongest Bragg peak is over half a perfect crystal's. Glassy ones have 0.15 to 0.4 of it, and some lie between.", "The hybrid's gaps of these glasses can miss those of real films by about 2 eV either way. Silica's is 9.9 eV against a measured 8.9 (Afanas'ev and Stesmans, 2000)."], "quench_ps": 14.4, "partly_crystallised": false, "density_g_cm3": 2.821, "optical_permittivity_zz": 2.731, "gap_ev": {"r2scan": 3.712, "hse06": 4.715, "dielectric_dependent_pbe0": 6.568, "dielectric_dependent_pbe0_with_vibrations": 6.352}, "cations": {"Al": {"anions_around": 4.167, "median_bond_angstrom": 1.779}, "Mg": {"anions_around": 4.429, "median_bond_angstrom": 2.013}}, "largest_force_left_ev_angstrom": 0.027, "structure_from_learned_potential": {"lattice_angstrom": [[11.576, 0.0, 0.0], [0.0, 11.576, 0.0], [0.0, 0.0, 11.576]], "sites_fractional": [["O", 0.3186, 0.3318, 0.5735], ["O", 0.2582, 0.6759, 0.7938], ["O", 0.233, 0.1739, 0.2302], ["Mg", 0.9603, 0.9329, 0.2445], ["O", 0.5523, 0.3713, 0.3213], ["Mg", 0.3816, 0.0618, 0.746], ["O", 0.7147, 0.3174, 0.7192], ["O", 0.9088, 0.3324, 0.3034], ["Mg", 0.4993, 0.9685, 0.0047], ["O", 0.2888, 0.2802, 0.9978], ["O", 0.3846, 0.5231, 0.455], ["O", 0.0809, 0.231, 0.518], ["O", 0.3926, 0.8977, 0.7102], ["O", 0.6172, 0.5551, 0.8626], ["Mg", 0.1688, 0.6733, 0.6447], ["O", 0.1568, 0.6131, 0.2926], ["O", 0.6763, 0.1453, 0.2862], ["Mg", 0.0018, 0.5271, 0.0228], ["O", 0.1012, 0.8257, 0.8536], ["Mg", 0.9241, 0.2551, 0.583], ["Mg", 0.6521, 0.1032, 0.601], ["Mg", 0.6395, 0.8105, 0.5018], ["O", 0.4504, 0.8596, 0.4765], ["Mg", 0.3474, 0.8109, 0.852], ["Mg", 0.5935, 0.6921, 0.9668], ["Al", 0.0807, 0.4544, 0.7579], ["Mg", 0.2389, 0.3295, 0.1648], ["Mg", 0.0905, 0.8823, 0.0159], ["Al", 0.6948, 0.3581, 0.5768], ["O", 0.6609, 0.0233, 0.0098], ["O", 0.8149, 0.8066, 0.5125], ["Al", 0.5329, 0.366, 0.1707], ["Al", 0.2231, 0.4114, 0.9586], ["Al", 0.1415, 0.0705, 0.1675], ["O", 0.6184, 0.2368, 0.9139], ["Mg", 0.4534, 0.235, 0.9848], ["O", 0.1206, 0.4128, 0.0678], ["Mg", 0.8625, 0.0308, 0.7377], ["Mg", 0.6682, 0.1584, 0.1149], ["Al", 0.3354, 0.8972, 0.5656], ["O", 0.8066, 0.5869, 0.7041], ["O", 0.4371, 0.594, 0.6606], ["O", 0.966, 0.3627, 0.7204], ["Mg", 0.6168, 0.5918, 0.6945], ["O", 0.2518, 0.7685, 0.5267], ["Al", 0.1548, 0.6894, 0.913], ["Mg", 0.5587, 0.2744, 0.7584], ["O", 0.8281, 0.9923, 0.3253], ["Mg", 0.294, 0.5175, 0.3193], ["Al", 0.6935, 0.1032, 0.8864], ["Al", 0.0521, 0.4989, 0.3035], ["Mg", 0.4148, 0.6829, 0.5166], ["O", 0.3101, 0.539, 0.9672], ["O", 0.8455, 0.4325, 0.9548], ["Mg", 0.5671, 0.8797, 0.7543], ["Mg", 0.9503, 0.7267, 0.4633], ["Mg", 0.0883, 0.2276, 0.3448], ["O", 0.1577, 0.3901, 0.3376], ["Al", 0.3057, 0.3009, 0.7249], ["Al", 0.8435, 0.4538, 0.3755], ["O", 0.9306, 0.9251, 0.0708], ["O", 0.5847, 0.8992, 0.2673], ["O", 0.6809, 0.41, 0.1281], ["O", 0.6418, 0.2414, 0.5024], ["Mg", 0.9232, 0.5132, 0.6049], ["Mg", 0.5763, 0.5241, 0.3937], ["O", 0.3704, 0.445, 0.1914], ["O", 0.0664, 0.5588, 0.8657], ["O", 0.5067, 0.215, 0.1442], ["Mg", 0.8465, 0.3098, 0.8304], ["Mg", 0.6968, 0.5839, 0.1625], ["Al", 0.2998, 0.8591, 0.14], ["Mg", 0.8343, 0.8332, 0.9706], ["O", 0.0247, 0.9927, 0.6845], ["O", 0.4043, 0.0829, 0.9108], ["O", 0.9616, 0.5465, 0.4258], ["Mg", 0.1378, 0.0993, 0.6239], ["Mg", 0.3969, 0.1123, 0.2288], ["O", 0.0206, 0.7981, 0.3294], ["O", 0.2774, 0.0355, 0.555], ["Al", 0.5774, 0.2306, 0.3681], ["O", 0.4312, 0.3855, 0.7518], ["Mg", 0.8064, 0.752, 0.6717], ["O", 0.5109, 0.8257, 0.9071], ["O", 0.0603, 0.6971, 0.0382], ["Mg", 0.238, 0.1356, 0.9265], ["Mg", 0.375, 0.5482, 0.8077], ["O", 0.8295, 0.3936, 0.5189], ["O", 0.5487, 0.6909, 0.3988], ["Mg", 0.1927, 0.7709, 0.358], ["O", 0.1088, 0.0764, 0.017], ["Mg", 0.3828, 0.1656, 0.5229], ["O", 0.4521, 0.1498, 0.3787], ["O", 0.8458, 0.1369, 0.8708], ["Al", 0.4202, 0.5261, 0.0705], ["O", 0.0195, 0.0995, 0.2549], ["O", 0.7324, 0.5386, 0.325], ["Mg", 0.856, 0.1611, 0.2722], ["Mg", 0.8347, 0.9735, 0.4935], ["O", 0.2099, 0.3916, 0.8054], ["O", 0.66, 0.9819, 0.4844], ["O", 0.6342, 0.759, 0.6639], ["O", 0.9515, 0.5324, 0.1901], ["O", 0.3892, 0.9776, 0.1309], ["O", 0.7606, 0.6863, 0.0098], ["O", 0.2652, 0.7986, 0.0035], ["O", 0.1111, 0.5094, 0.6187], ["Mg", 0.7924, 0.576, 0.8734], ["Al", 0.0119, 0.8526, 0.7379], ["O", 0.3428, 0.7825, 0.2672], ["Mg", 0.0299, 0.691, 0.1978], ["Al", 0.4306, 0.456, 0.5875], ["O", 0.834, 0.1992, 0.1082], ["Al", 0.6741, 0.9974, 0.3336], ["O", 0.6659, 0.025, 0.7585], ["O", 0.5302, 0.6222, 0.1073], ["O", 0.161, 0.9178, 0.181], ["Mg", 0.9289, 0.0926, 0.0189], ["O", 0.5879, 0.465, 0.564], ["O", 0.0113, 0.7403, 0.6319], ["Mg", 0.1666, 0.3827, 0.514], ["O", 0.8657, 0.858, 0.7973], ["Mg", 0.8483, 0.3676, 0.1295], ["Al", 0.481, 0.8121, 0.3304], ["O", 0.2415, 0.1662, 0.7537], ["O", 0.8357, 0.112, 0.592], ["Mg", 0.648, 0.4112, 0.9587], ["O", 0.4826, 0.1615, 0.6605], ["O", 0.4919, 0.4024, 0.019]]}, "structure_after_r2scan": {"lattice_angstrom": [[11.417, -0.165, -0.125], [-0.165, 11.422, -0.368], [-0.125, -0.368, 11.8]], "sites_fractional": [["O", 0.3184, 0.3108, 0.5776], ["O", 0.2605, 0.6667, 0.7954], ["O", 0.2408, 0.1779, 0.2207], ["Mg", 0.9654, 0.9371, 0.24], ["O", 0.5608, 0.3595, 0.3195], ["Mg", 0.3907, 0.0611, 0.7441], ["O", 0.7112, 0.3189, 0.7154], ["O", 0.8874, 0.3454, 0.3094], ["Mg", 0.4976, 0.9656, 0.994], ["O", 0.2889, 0.2777, 0.9934], ["O", 0.3293, 0.5031, 0.4874], ["O", 0.0882, 0.227, 0.5124], ["O", 0.3913, 0.8943, 0.7042], ["O", 0.6022, 0.5576, 0.8641], ["Mg", 0.1715, 0.6647, 0.6475], ["O", 0.1647, 0.6104, 0.292], ["O", 0.6682, 0.121, 0.2775], ["Mg", 0.9976, 0.5239, 0.0169], ["O", 0.1072, 0.824, 0.8525], ["Mg", 0.9345, 0.2658, 0.5815], ["Mg", 0.6627, 0.1139, 0.6061], ["Mg", 0.6423, 0.8255, 0.4999], ["O", 0.4586, 0.8332, 0.4791], ["Mg", 0.3404, 0.8157, 0.8456], ["Mg", 0.5863, 0.6983, 0.9724], ["Al", 0.0796, 0.4481, 0.7582], ["Mg", 0.2322, 0.3359, 0.1621], ["Mg", 0.0755, 0.879, 0.0122], ["Al", 0.6976, 0.3631, 0.579], ["O", 0.6703, 0.0139, 0.9953], ["O", 0.82, 0.8167, 0.5167], ["Al", 0.5347, 0.3673, 0.1718], ["Al", 0.2228, 0.4066, 0.9556], ["Al", 0.1395, 0.0779, 0.154], ["O", 0.6178, 0.2362, 0.9104], ["Mg", 0.4532, 0.2344, 0.9819], ["O", 0.1163, 0.4095, 0.0577], ["Mg", 0.876, 0.0369, 0.7392], ["Mg", 0.6683, 0.1465, 0.1141], ["Al", 0.3402, 0.8878, 0.5607], ["O", 0.7978, 0.5966, 0.7115], ["O", 0.4395, 0.5917, 0.667], ["O", 0.9655, 0.3495, 0.7294], ["Mg", 0.615, 0.5953, 0.6976], ["O", 0.248, 0.7591, 0.5279], ["Al", 0.16, 0.6869, 0.9152], ["Mg", 0.5578, 0.2815, 0.7615], ["O", 0.8382, 0.9953, 0.3315], ["Mg", 0.316, 0.5329, 0.3265], ["Al", 0.695, 0.1042, 0.8804], ["Al", 0.0521, 0.4982, 0.3038], ["Mg", 0.4026, 0.666, 0.526], ["O", 0.3126, 0.5371, 0.9706], ["O", 0.8335, 0.4442, 0.9535], ["Mg", 0.5647, 0.8747, 0.7481], ["Mg", 0.9519, 0.7357, 0.4576], ["Mg", 0.1153, 0.2168, 0.3481], ["O", 0.1514, 0.3847, 0.3295], ["Al", 0.2992, 0.2944, 0.7241], ["Al", 0.8395, 0.4681, 0.3901], ["O", 0.9236, 0.9386, 0.0705], ["O", 0.611, 0.8425, 0.304], ["O", 0.679, 0.4345, 0.1403], ["O", 0.6595, 0.2394, 0.4942], ["Mg", 0.9308, 0.5471, 0.6134], ["Mg", 0.5798, 0.5096, 0.4007], ["O", 0.3777, 0.4457, 0.1946], ["O", 0.0635, 0.5572, 0.8655], ["O", 0.5119, 0.2131, 0.1354], ["Mg", 0.8419, 0.3142, 0.8296], ["Mg", 0.6822, 0.6056, 0.189], ["Al", 0.3016, 0.8623, 0.1356], ["Mg", 0.8026, 0.8689, 0.9688], ["O", 0.0315, 0.9823, 0.6769], ["O", 0.4002, 0.0734, 0.9088], ["O", 0.9684, 0.5594, 0.4241], ["Mg", 0.1408, 0.0918, 0.6119], ["Mg", 0.401, 0.1153, 0.221], ["O", 0.0264, 0.8043, 0.326], ["O", 0.2795, 0.0219, 0.5388], ["Al", 0.5838, 0.2197, 0.3664], ["O", 0.4267, 0.3854, 0.7535], ["Mg", 0.8017, 0.7597, 0.6696], ["O", 0.5097, 0.8216, 0.8947], ["O", 0.0636, 0.6996, 0.0385], ["Mg", 0.2325, 0.1307, 0.9159], ["Mg", 0.3938, 0.5534, 0.8196], ["O", 0.8324, 0.4144, 0.5299], ["O", 0.4715, 0.6325, 0.3678], ["Mg", 0.1946, 0.7708, 0.363], ["O", 0.104, 0.0829, 0.0087], ["Mg", 0.3896, 0.1554, 0.521], ["O", 0.451, 0.1456, 0.3752], ["O", 0.8478, 0.1434, 0.8742], ["Al", 0.4209, 0.5276, 0.0762], ["O", 0.0215, 0.1094, 0.2451], ["O", 0.7303, 0.563, 0.3494], ["Mg", 0.8574, 0.1692, 0.2731], ["Mg", 0.8448, 0.9839, 0.4974], ["O", 0.2044, 0.3813, 0.8061], ["O", 0.666, 0.9922, 0.4837], ["O", 0.6304, 0.7577, 0.6482], ["O", 0.955, 0.5306, 0.1869], ["O", 0.4123, 0.9691, 0.1323], ["O", 0.7538, 0.7114, 0.0015], ["O", 0.2733, 0.794, 0.9994], ["O", 0.1052, 0.5011, 0.6237], ["Mg", 0.7871, 0.5912, 0.8772], ["Al", 0.0134, 0.8487, 0.7402], ["O", 0.3325, 0.7964, 0.2653], ["Mg", 0.0424, 0.6868, 0.1952], ["Al", 0.4205, 0.4466, 0.5986], ["O", 0.828, 0.2082, 0.1136], ["Al", 0.6822, 0.9814, 0.3363], ["O", 0.6664, 0.0219, 0.7526], ["O", 0.5255, 0.6385, 0.1129], ["O", 0.1624, 0.9275, 0.1646], ["Mg", 0.9286, 0.1067, 0.0216], ["O", 0.5779, 0.4571, 0.5616], ["O", 0.0054, 0.7257, 0.6348], ["Mg", 0.1849, 0.3955, 0.5066], ["O", 0.8681, 0.8684, 0.7977], ["Mg", 0.8431, 0.3817, 0.1451], ["Al", 0.4712, 0.7813, 0.3296], ["O", 0.2453, 0.1542, 0.7482], ["O", 0.8474, 0.1205, 0.6032], ["Mg", 0.6527, 0.423, 0.9696], ["O", 0.4918, 0.1572, 0.6577], ["O", 0.4951, 0.4035, 0.0231]]}, "run_times": ["r²SCAN and HSE06 on the channel's crystal in our DFT code (8 atoms): 64 s on 16 vCPUs (AMD EPYC).", "melt, quench and vibrations of the glass with PET-MAD, 6 runs (129 atoms): 3,215 to 3,412 s each on 4 vCPUs (AMD EPYC).", "r²SCAN relaxation of the glass in our DFT code, 6 runs (129 atoms): 93 to 545 s each on 16 vCPUs (AMD EPYC, Intel Xeon).", "levels of the glass in our DFT code, once with HSE06 and twice with dielectric-dependent PBE0, 6 runs (129 atoms): 276 to 616 s each on 16 vCPUs (AMD EPYC, Intel Xeon).", "melt and quench of the insulator on the channel with PET-MAD, 10 runs (300 atoms): 739 to 4,702 s each on 16 vCPUs (AMD EPYC, Intel Xeon).", "r²SCAN relaxation of the stack in our DFT code, 10 runs (300 atoms): 283 to 785 s each on 16 vCPUs (AMD EPYC, Intel Xeon)."]}